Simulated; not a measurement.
{"formula": "TlCuPdCl5", "space_group": "C2/c", "property": "electric field gradients and quadrupole couplings", "method": {"name": "r²SCAN+U+rVV10 (U = 3 eV on Cu)", "program": "dft", "known_error": "In our tests on 74 crystals, none a known magnet or with a U, 83 quadrupole couplings lay typically 10% from the measured ones, but small ones can be far off, and in four salts with nearly degenerate d orbitals Fe's Mössbauer splittings were mostly 1.6 to 3 times too large."}, "notes": ["The gradients are for atoms at rest. Vzz is the tensor's principal value of largest size. A coupling is the size of eQVzz/h, for the isotope's tabulated quadrupole moment Q (Stone, IAEA, INDC(NDS)-0833, 2021). A site's number counts its element's sites in the structure's order.", "Spin–orbit coupling is left out, which can move the gradients at and beside Tl. In our tests it moved some heavy elements' by next to nothing, and Bi's in Bi₂Se₃ by over half.", "We haven't compared a gradient at Tl with measurement, so the known error doesn't cover it."], "caution": "Some of these results are doubtful; see the notes after them.", "structure": {"cell": {"a": 8.232, "b": 10.664, "c": 9.545, "beta": 111.82}, "sites": [["Tl", "4e", 0, 0.3423, 0.25], ["Cu", "4e", 0, 0.7027, 0.25], ["Pd", "4a", 0, 0, 0], ["Cl", "4e", 0, 0.0499, 0.25], ["Cl", "8f", 0.099, 0.206, 0.583], ["Cl", "8f", 0.206, 0.4221, 0.9326]], "relaxed_in": "r²SCAN+U+rVV10 (U = 3 eV on Cu)", "starting_structure": "a calculated one from the Alexandria database"}, "values": {"sites": {"Tl": {"Vzz_1e21_V_per_m2": 13.0, "asymmetry": 0.04}, "Cu": {"Vzz_1e21_V_per_m2": 1.54, "asymmetry": 0.71, "Vzz_axis": "along b", "isotope": "63Cu", "quadrupole_coupling_size_MHz": 8.19, "highest_NQR_line_MHz": 4.43}, "Pd": {"Vzz_1e21_V_per_m2": null}, "Cl1": {"Vzz_1e21_V_per_m2": 27.0, "asymmetry": 0.18, "isotope": "35Cl", "quadrupole_coupling_size_MHz": 53.2, "highest_NQR_line_MHz": 26.8}, "Cl2": {"Vzz_1e21_V_per_m2": 18.0, "asymmetry": 0.43, "isotope": "35Cl", "quadrupole_coupling_size_MHz": 35.5, "highest_NQR_line_MHz": 18.3}, "Cl3": {"Vzz_1e21_V_per_m2": 21.7, "asymmetry": 0.18, "isotope": "35Cl", "quadrupole_coupling_size_MHz": 43.0, "highest_NQR_line_MHz": 21.6}}}, "ground_state": {"method": "r²SCAN+U+rVV10", "program": "dft", "energy_above_hull_meV_per_atom": 61, "magnetic_order": "none"}, "notes_on_the_results": {"notes": ["In 10²¹ V/m², Vzz comes out as −9.81 (asymmetry 0.25) at Pd. That isn't given as a value, since it's what is left of large parts that cancel, on which our codes have disagreed.", "By Löwdin's projections, Cu's d orbitals hold 9.78 electrons, and dxy + dx²−y² − (dxz + dyz)/2 − dz² is −0.02, with z along the axis of Vzz. These counts move charge from anions to cations, so they compare only between sites with like neighbours, and to about 0.03 electron. A positive imbalance makes Vzz more positive, but uneven p orbitals, which aren't counted, often outweigh it.", "At Tl, Cl1, Cl2 and Cl3, a coarser mesh of k-points may change the gradient by up to a quarter, or by 0.04 × 10²¹ V/m² where it is small.", "The remaining notes are on the crystal's structure and ground state.", "The crystal comes out as a metal with its U, which suits insulators: a U favours moments, and an order of charges or orbitals that would open a gap can be missed."]}, "run_times": {"this_property": ["r²SCAN+U+rVV10 single point with electric field gradients, 2 runs (16 atoms): 30 s (504 k-points) and 33 s (240 k-points) on 16 vCPUs.", "r²SCAN+U+rVV10 single point (16 atoms, 240 k-points): 55 s on 16 vCPUs (Intel Xeon).", "Together these used 31 vCPU-minutes."]}}